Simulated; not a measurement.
{"formula": "C12H32Br2CoO10", "space_group": "P-1", "property": "orbital make-up of the electronic states", "method": {"name": "r²SCAN+rVV10, with Löwdin's projections of the states", "program": "our DFT code", "known_error": "In our tests on 61 crystals, our DFT code and VASP agreed within 0.05 eV on a centre and 1 point on a share nine times in ten, but another choice of orbitals often changes a share by 10 to 60% of itself, and typically moves a centre by 0.1 eV, or by 0.3 for an early metal's d and 0.7 for a metal's p."}, "notes": ["Our DFT code projects the states on free atoms' orbitals, made orthogonal by Löwdin's method, and our own script averages over energy, so counts and shares are approximate.", "A shell's centre is the mean energy of the middle 80% of its filled states, over all its element's atoms, and its marks are the means around their 10% and 90% points. Its count includes its share of the bonds, so a formally empty shell has one too.", "What a shell has below the lowest energy that is counted, as in the 2s bands of N, O and F, is left out, so its count can be short.", "Energies are from the valence-band top, and states are counted down to −12 eV. A shell may have gaps between its marks, so its centre is a mean and needn't be a level. Weight in a distant band can pull a mark far out, and the centre too.", "The shares of the highest filled and the lowest empty state are means over any states that are degenerate with them. Those within 0.3 eV can differ, since a flatter band nearby can outweigh that state.", "The rest of the states lies in shells that aren't named, such as most elements' outer s, or in no orbital, as between the atoms. Most metals' empty p shells aren't projected on, so their neighbours' counts and shares take in part of that weight.", "These states are calculated without spin–orbit coupling, which would split Br 4p.", "The remaining notes are on the crystal's structure and ground state.", "Without a U, the gap in r²SCAN+rVV10 of a compound with moments on an open d shell can be several times too narrow.", "r²SCAN+rVV10 can choose the wrong magnetic order, or give one to a crystal that really has none."], "values": {"filled_shells": {"Co 3d": {"electrons_per_atom": 7.3, "centre_eV": -1.76, "lower_mark_eV": -4.9, "upper_mark_eV": 0.0}, "H 1s": {"electrons_per_atom": 0.6, "centre_eV": -6.47, "lower_mark_eV": -9.8, "upper_mark_eV": -3.1}, "C 2p": {"electrons_per_atom": 2.7, "centre_eV": -6.51, "lower_mark_eV": -9.0, "upper_mark_eV": -3.5}, "O 2p": {"electrons_per_atom": 4.5, "centre_eV": -5.3, "lower_mark_eV": -8.9, "upper_mark_eV": -2.1}, "Br 4p": {"electrons_per_atom": 5.7, "centre_eV": -1.84, "lower_mark_eV": -2.9, "upper_mark_eV": -1.1}}, "shares_within_0.3_eV_of_the_valence_band_top_percent": {"Co 3d": 89, "Br 4p": 8, "O 2p": 2, "H 1s": 1, "the rest": 1}, "shares_within_0.3_eV_of_the_conduction_band_bottom_percent": {"Co 3d": 94, "O 2p": 4, "the rest": 1}, "shares_of_the_highest_filled_state_percent": {"Co 3d": 87, "Br 4p": 9, "O 2p": 2, "H 1s": 1, "the rest": 1}, "shares_of_the_lowest_empty_state_percent": {"Co 3d": 94, "O 2p": 4, "the rest": 1}}, "structure": {"cell": {"a": 6.369, "b": 8.738, "c": 9.543, "alpha": 103.33, "beta": 100.04, "gamma": 91.41}, "sites": [["Co", "1a", 0, 0, 0], ["H", "2i", 0.0085, 0.8408, 0.198], ["H", "2i", 0.0849, 0.583, 0.3444], ["H", "2i", 0.1543, 0.2566, 0.9329], ["H", "2i", 0.1192, 0.7877, 0.7781], ["H", "2i", 0.1799, 0.1702, 0.4716], ["H", "2i", 0.1454, 0.5648, 0.9138], ["H", "2i", 0.2077, 0.8697, 0.5836], ["H", "2i", 0.2431, 0.4145, 0.3366], ["H", "2i", 0.2673, 0.4443, 0.6039], ["H", "2i", 0.3101, 0.153, 0.6494], ["H", "2i", 0.326, 0.8978, 0.8606], ["H", "2i", 0.3359, 0.914, 0.4436], ["H", "2i", 0.3525, 0.629, 0.5748], ["H", "2i", 0.3542, 0.5879, 0.1627], ["H", "2i", 0.3839, 0.6074, 0.8512], ["H", "2i", 0.4082, 0.7619, 0.1029], ["C", "2i", 0.1288, 0.4834, 0.3932], ["C", "2i", 0.1791, 0.1062, 0.5577], ["C", "2i", 0.1966, 0.9327, 0.4962], ["C", "2i", 0.2169, 0.5427, 0.555], ["C", "2i", 0.3176, 0.5539, 0.9286], ["C", "2i", 0.4247, 0.635, 0.0827], ["O", "2i", 0.0143, 0.8684, 0.3855], ["O", "2i", 0.0185, 0.1933, 0.9094], ["O", "2i", 0.0567, 0.6211, 0.6273], ["O", "2i", 0.1718, 0.8816, 0.8558], ["O", "2i", 0.3515, 0.3889, 0.897], ["Br", "2i", 0.3454, 0.1129, 0.1934]], "relaxed_in": "r²SCAN+rVV10", "starting_structure": "a measured one from the Crystallography Open Database"}, "ground_state": {"method": "r²SCAN+rVV10", "program": "our DFT code", "energy_above_hull_meV_per_atom": 158, "magnetic_order": "antiferromagnetic"}, "notes_on_the_results": {"notes": ["The remaining notes are on the crystal's structure and ground state.", "Its volume ends 6% smaller than in the measured structure from which it began. The calculation leaves out thermal and zero-point expansion."]}, "run_times": {"this_property": ["Our DFT code, r²SCAN+rVV10 single point with density of states (114 atoms, 3×3×3 k-mesh, 6×6×6 k-mesh for the density of states, spin-polarised): 11 min on 16 vCPUs (Intel Xeon)."]}}